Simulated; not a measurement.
{"formula": "Rb2S2", "space_group": "P-62m", "property": "band gap under pressure", "method": {"name": "r²SCAN+rVV10, from cells of slightly less and more volume with the shape and atoms relaxed, at 0 K", "program": "dft", "known_error": "In our tests of r²SCAN on nine mostly stiff crystals without moments, the gap's dE/d ln V was on average 1.0 eV from the measured one and its dE/dP 7 meV per GPa, though a soft crystal's error per GPa can be many times that."}, "notes": ["The remaining notes are on the crystal's structure and ground state.", "The gap in r²SCAN+rVV10 is typically 20 to 30% too narrow, by our tests."], "caution": "Some of these results are doubtful; see the notes after them.", "values": {"gap_slope_with_pressure_meV_per_GPa": 31.2, "gap_slope_with_log_volume_eV": -0.59, "least_direct_gap_slope_with_log_volume_eV": -1.08, "hydrostatic_bulk_modulus_GPa": 18.9}, "structure": {"cell": {"a": 8.855, "c": 5.981}, "sites": [["Rb", "3f", 0.3054, 0, 0], ["Rb", "3g", 0.6408, 0, 0.5], ["S", "2e", 0, 0, 0.3228], ["S", "4h", "1/3", "2/3", 0.1786]], "relaxed_in": "r²SCAN+rVV10", "starting_structure": "a calculated one from the Materials Project"}, "ground_state": {"method": "r²SCAN+rVV10", "program": "dft", "energy_above_hull_meV_per_atom": 0, "band_gap_eV": 1.84, "magnetic_order": "none"}, "notes_on_the_results": {"notes": ["With 2% less and more volume (steps of 0.02 in ln V), and the shape and atoms relaxed, the pressure changes by +0.40 and −0.36 GPa, which is a bulk modulus of 18.9 GPa. Each 1% of volume changes a by 0.20% and c by 0.60%.", "The r²SCAN+rVV10 gap changes by +11 meV when squeezed and by −13 meV when stretched, so dE/d ln V is −0.59 eV and dE/dP is 31.2 meV per GPa.", "The least direct gap changes by +21 meV when squeezed and by −22 meV when stretched, so its dE/d ln V is −1.08 eV and its dE/dP is 57.2 meV per GPa.", "A slope of under 1 eV in the volume is within the method's error, so even its sign is unsure."]}, "run_times": {"this_property": ["r²SCAN+rVV10 relaxation in a fixed cell, 5 runs (12 atoms, 175 k-points): from 8 s (2 steps) to 16 s (3 steps) on 16 vCPUs (AMD EPYC), summing to 61 s.", "r²SCAN+rVV10 single point with band energies, 3 runs (12 atoms, 36 k-points, bands at 29 k-points): 8 to 13 s each on 16 vCPUs (AMD EPYC), summing to 30 s.", "Together these used 24 vCPU-minutes."]}}